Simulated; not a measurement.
{"series": "N atoms through sheets with no defect", "what_changes": "the sheet", "about": "These values are gathered from the members' own records, and the series may have further members that aren't given here. A pair of members is compared in the methods that have both. The methods disagree on it if two put it in opposite orders, each by more than any stated margin, and it's otherwise too close to tell if one is within that margin. Signs are counted likewise. A percentage is null where the mean size is within the margin. Agreement between methods doesn't show that they're right.", "quantities": [{"quantity": "the barrier for one neutral atom to pass through, from where it lands on the upper face (0 where it falls into the opening; a low one can hide a deep trap, as it leaves out the energy to get away), in eV", "methods_and_checks": ["Plane-wave PAW DFT in VASP 6.6.1, on a neutral, free-standing sheet. r²SCAN+rVV10 (in TaS₂ and NbS₂, rev-vdW-DF2) relaxed the minima and paths, which the learned potential PET-MAD-S 1.6 proposed, and the other functionals are single points at its structures. Energies are static, with no zero-point terms. This kind missed its only measured barrier: r²SCAN+rVV10 gives 4.2 eV for H through flat graphene, four times the 1.0 eV that one lab infers for it (Sun et al., arXiv:1912.09220), perhaps of another process. H's binding to graphene is within 3% of a value inferred from its lifetime on graphite, and Si's bond in graphene's vacancy within 4% of its imaged length. Six of seven observed sites or moments are right. The exception is H on h-BN, which is seen on B in a thin film, and here rests unbonded. Nothing is checked for the chalcogenides, or for a barrier at a defect. The search can miss a lower path or minimum. Two random cases that were searched again, harder and from another seed, gave the same within 1 meV, which is too few to say how often. The cell's size is still untested for atoms. The other functionals are at the main one's lattice constant, so part of their spread is strain. In graphene and h-BN, RPBE gains about 0.8 eV for each Å by which the sheet's bonds lengthen in all, which can be most of a low barrier, and rev-vdW-DF2 a third of that. "], "members": [{"member": "graphene", "note": "In r²SCAN+rVV10 the top lies 4.0 eV over the free atom, so a landed atom leaves the sheet more easily than it passes, unless leaving has as high a barrier, which wasn't calculated.", "r²SCAN+rVV10": 4.47, "HSE06+D3(BJ)": 4.56, "rev-vdW-DF2": 4.09, "RPBE+D3(0)": 4.21}, {"member": "hexagonal bilayer SiO₂", "note": "In r²SCAN+rVV10 the top lies 0.2 eV over the free atom, so a landed atom leaves the sheet more easily than it passes, unless leaving has as high a barrier, which wasn't calculated.", "r²SCAN+rVV10": 0.29, "HSE06+D3(BJ)": 0.41, "rev-vdW-DF2": 0.3, "RPBE+D3(0)": 0.44}, {"member": "monolayer 1H-MoS₂", "note": "A trap lies on the path, out of which the atom has to climb about 2.9 eV in r²SCAN+rVV10, more than the barrier from above. In r²SCAN+rVV10 the top lies 0.2 eV over the free atom, so a landed atom leaves the sheet more easily than it passes, unless leaving has as high a barrier, which wasn't calculated.", "r²SCAN+rVV10": 1.35, "HSE06+D3(BJ)": 1.22, "rev-vdW-DF2": 1.17, "RPBE+D3(0)": 1.62}, {"member": "monolayer 1H-WS₂", "note": "A trap lies on the path, out of which the atom has to climb about 3.1 eV in r²SCAN+rVV10, more than the barrier from above. In r²SCAN+rVV10 the top lies 0.5 eV over the free atom, so a landed atom leaves the sheet more easily than it passes, unless leaving has as high a barrier, which wasn't calculated.", "r²SCAN+rVV10": 1.43, "HSE06+D3(BJ)": 1.34, "rev-vdW-DF2": 1.18, "RPBE+D3(0)": 1.69}, {"member": "monolayer h-BN", "note": "In r²SCAN+rVV10 the top lies 2.4 eV over the free atom, so a landed atom leaves the sheet more easily than it passes, unless leaving has as high a barrier, which wasn't calculated. The guest is one of the sheet's own elements, so it can fill an empty site, or change places with one of the sheet's atoms. Only its own passage was searched, and such an exchange may be far easier, so no rate is given. On this very path the guest pushes a like atom out of the lower face, and the highest point that was calculated before that lies only 0.6 eV over the landing, in r²SCAN+rVV10 on the quicker settings. So the element probably gets through far more easily than the barrier suggests, which is only that for the same atom to come out.", "r²SCAN+rVV10": 2.54, "HSE06+D3(BJ)": 2.62, "rev-vdW-DF2": 2.28, "RPBE+D3(0)": 2.28}]}, {"quantity": "the atom's binding energy in the deepest minimum that was found at the opening with the sheet's atoms in their places, from the free atom (positive where it binds), in eV", "methods_and_checks": ["Plane-wave PAW DFT in VASP 6.6.1, on a neutral, free-standing sheet. r²SCAN+rVV10 (in TaS₂ and NbS₂, rev-vdW-DF2) relaxed the minima and paths, which the learned potential PET-MAD-S 1.6 proposed, and the other functionals are single points at its structures. Energies are static, with no zero-point terms. This kind missed its only measured barrier: r²SCAN+rVV10 gives 4.2 eV for H through flat graphene, four times the 1.0 eV that one lab infers for it (Sun et al., arXiv:1912.09220), perhaps of another process. H's binding to graphene is within 3% of a value inferred from its lifetime on graphite, and Si's bond in graphene's vacancy within 4% of its imaged length. Six of seven observed sites or moments are right. The exception is H on h-BN, which is seen on B in a thin film, and here rests unbonded. Nothing is checked for the chalcogenides, or for a barrier at a defect. The search can miss a lower path or minimum. Two random cases that were searched again, harder and from another seed, gave the same within 1 meV, which is too few to say how often. The cell's size is still untested for atoms. The other functionals are at the main one's lattice constant, so part of their spread is strain. In graphene and h-BN, RPBE gains about 0.8 eV for each Å by which the sheet's bonds lengthen in all, which can be most of a low barrier, and rev-vdW-DF2 a third of that. "], "members": [{"member": "graphene", "r²SCAN+rVV10": 0.45, "HSE06+D3(BJ)": 0.41, "rev-vdW-DF2": 0.79, "RPBE+D3(0)": 0.65}, {"member": "hexagonal bilayer SiO₂", "note": "In r²SCAN+rVV10 a minimum with an atom of the sheet out of its place lies 0.26 eV deeper.", "r²SCAN+rVV10": 0.26, "HSE06+D3(BJ)": 0.11, "rev-vdW-DF2": 0.22, "RPBE+D3(0)": 0.13}, {"member": "monolayer 1H-MoS₂", "note": "In r²SCAN+rVV10 a minimum with an atom of the sheet out of its place lies 1.5 eV deeper.", "r²SCAN+rVV10": 1.11, "HSE06+D3(BJ)": 1.04, "rev-vdW-DF2": 1.44, "RPBE+D3(0)": 1.43}, {"member": "monolayer 1H-WS₂", "note": "In r²SCAN+rVV10 a minimum with an atom of the sheet out of its place lies 1.63 eV deeper.", "r²SCAN+rVV10": 0.96, "HSE06+D3(BJ)": 0.91, "rev-vdW-DF2": 1.5}, {"member": "monolayer h-BN", "r²SCAN+rVV10": 0.18, "HSE06+D3(BJ)": 0.2, "rev-vdW-DF2": 0.52, "RPBE+D3(0)": 0.42}]}]}